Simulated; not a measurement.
{"formula": "LaYb4O(BO3)3", "space_group": "Cm", "property": "orbital make-up of the electronic states", "method": {"name": "r²SCAN, with Löwdin's projections of the states", "program": "our DFT code", "known_error": "In our tests on 61 crystals, our DFT code and VASP agreed within 0.05 eV on a centre and 1 point on a share nine times in ten, but another choice of orbitals often changes a share by 10 to 60% of itself, and typically moves a centre by 0.1 eV, or by 0.3 for an early metal's d and 0.7 for a metal's p."}, "notes": ["Our DFT code projects the states on free atoms' orbitals, made orthogonal by Löwdin's method, and our own script averages over energy, so counts and shares are approximate.", "A shell's centre is the mean energy of the middle 80% of its filled states, over all its element's atoms, and its marks are the means around their 10% and 90% points. Its count includes its share of the bonds, so a formally empty shell has one too.", "What a shell has below the lowest energy that is counted, as in the 2s bands of N, O and F, is left out, so its count can be short.", "Energies are from the valence-band top, and states are counted down to −12 eV. A shell may have gaps between its marks, so its centre is a mean and needn't be a level. Weight in a distant band can pull a mark far out, and the centre too.", "The shares of the highest filled and the lowest empty state are means over any states that are degenerate with them. Those within 0.3 eV can differ, since a flatter band nearby can outweigh that state.", "The rest of the states lies in shells that aren't named, such as most elements' outer s, or in no orbital, as between the atoms. Most metals' empty p shells aren't projected on, so their neighbours' counts and shares take in part of that weight.", "The d shells of La and Yb are wide enough to take in part of the neighbours' states, so their weight in the filled states can be too high.", "The f shell of La is empty in the free atom, so its count is mixed in from other states, and its weight in the filled states depends much on the projection.", "These states are calculated without spin–orbit coupling, which would split Yb 4f, and could mix or swap the make-up of the band edges.", "The remaining notes are on the crystal's structure and ground state.", "r²SCAN binds trivalent Yb too weakly, by about 0.6 eV for each Yb atom beyond its usual error, and divalent YbCl₂ by 0.4, in our tests against measurement.", "r²SCAN puts ytterbium's filled 4f states too high, so the real gap may be much wider than r²SCAN's."], "structure": {"cell": {"a": 8.161, "b": 16.042, "c": 3.66, "beta": 101.53}, "sites": [["La", "2a", -0.0027, 0, -0.0072], ["Yb", "4b", 0.1447, 0.3864, 0.3251], ["Yb", "4b", 0.2689, 0.1802, 0.6593], ["B", "2a", 0.3859, 0, 0.7005], ["B", "4b", 0.4531, 0.3035, 0.085], ["O", "2a", 0.2134, 0, 0.6065], ["O", "2a", 0.8141, 0, 0.4085], ["O", "4b", 0.0956, 0.1494, 0.0831], ["O", "4b", 0.2996, 0.3293, 0.8832], ["O", "4b", 0.4634, 0.2295, 0.2786], ["O", "4b", 0.471, 0.075, 0.7488]], "relaxed_in": "r²SCAN", "starting_structure": "a guess, made by putting other elements into another crystal's structure, and relaxing or resizing it with learned potentials"}, "values": {"filled_shells": {"La 5d": {"electrons_per_atom": 1.2, "centre_eV": -6.73, "lower_mark_eV": -9.3, "upper_mark_eV": -2.9}, "La 4f": {"electrons_per_atom": 0.2, "centre_eV": -5.1, "lower_mark_eV": -7.9, "upper_mark_eV": -0.1}, "Yb 5d": {"electrons_per_atom": 0.9, "centre_eV": -7.21, "lower_mark_eV": -9.8, "upper_mark_eV": -3.6}, "Yb 4f": {"electrons_per_atom": 13.8, "centre_eV": -0.17, "lower_mark_eV": -0.3, "upper_mark_eV": -0.1}, "B 2p": {"electrons_per_atom": 1.1, "centre_eV": -8.88, "lower_mark_eV": -9.4, "upper_mark_eV": -7.5}, "O 2p": {"electrons_per_atom": 4.9, "centre_eV": -7.08, "lower_mark_eV": -9.7, "upper_mark_eV": -5.3}}, "shares_within_0.3_eV_of_the_valence_band_top_percent": {"Yb 4f": 98}, "shares_within_0.3_eV_of_the_conduction_band_bottom_percent": {"Yb 4f": 24, "Yb 5d": 20, "La 5d": 12, "O 2p": 5, "La 4f": 2, "B 2p": 1, "the rest": 35}, "shares_of_the_highest_filled_state_percent": {"Yb 4f": 97, "O 2p": 2}, "shares_of_the_lowest_empty_state_percent": {"Yb 4f": 60, "Yb 5d": 6, "O 2p": 1, "La 5d": 1, "La 4f": 1, "the rest": 30}}, "ground_state": {"method": "r²SCAN", "program": "our DFT code", "energy_above_hull_meV_per_atom": 54, "magnetic_order": "none"}, "notes_on_the_results": {"notes": ["The remaining notes are on the crystal's structure and ground state.", "Spin–orbit coupling takes the ground state's density of states at the Fermi level from 0.00 to 1.49 per eV per atom."]}, "run_times": {"this_property": ["Our DFT code, r²SCAN single point with density of states (18 atoms, 250 k-points, 1,024-point k-mesh for the density of states): 3.5 min on 16 vCPUs (Intel Xeon)."]}}